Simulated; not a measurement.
{"formula": "MgAuBi", "space_group": "F-43m", "property": "plasma frequency and Fermi velocity", "method": {"name": "r²SCAN+rVV10", "program": "The DFT code and BoltzTraP2 26.3.1", "known_error": "In our tests on 28 metals, its plasma frequencies missed the measured ones by 13% in the median and were mostly too high, most of all in the magnets Fe and FeSn, at 1.7 and 2.6 times the measured."}, "notes": ["BoltzTraP2 interpolated the bands from 1540 irreducible k-points. The sums over the Fermi surface are at 300 K, without spin–orbit coupling. The plasma frequency is Drude's, unscreened. All electrons are taken to have one mean free path λ, which isn't calculated. Correlations that make electrons heavier are left out."], "structure": {"cell": {"a": 6.615}, "sites": [["Mg", "4a", 0, 0, 0], ["Au", "4c", 0.25, 0.25, 0.25], ["Bi", "4b", 0.5, 0.5, 0.5]], "relaxed_in": "r²SCAN+rVV10", "starting_structure": "a calculated one from the Alexandria database"}, "values": {"plasma_frequency_eV": 4.21, "rms_fermi_velocity_1e5_m_per_s": 9.19, "resistivity_times_mean_free_path_1e-16_ohm_m2": 26.5}, "ground_state": {"method": "r²SCAN+rVV10", "program": "dft", "energy_above_hull_meV_per_atom": 62, "magnetic_order": "none"}, "notes_on_the_results": {"notes": ["On their own k-mesh, these sums have 0.19 states per eV and atom at the Fermi level.", "The remaining notes are on the crystal's structure and ground state.", "Spin–orbit coupling takes the ground state's density of states at the Fermi level from 0.19 to 0.14 per eV per atom."]}, "run_times": {"this_property": ["r²SCAN+rVV10 single point with band energies, 8 runs (3 atoms, 9×9×9 k-mesh): from 4 s (bands at 45 k-points) to 15 s (bands at 320 k-points) on 4 vCPUs (AMD EPYC), summing to 78 s.", "r²SCAN+rVV10 single point with band energies (3 atoms, 9×9×9 k-mesh, bands at 1,540 k-points): 6 s on 16 vCPUs (AMD EPYC).", "BoltzTraP2, band interpolation and Boltzmann transport, 5 runs (3 atoms, 3 bands): from 6 s (104 irreducible k-points) to 47 s (1,540 irreducible k-points) on 4 vCPUs, summing to 86 s.", "Together these used 13 vCPU-minutes."]}}